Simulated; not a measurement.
{"formula": "AlSb", "space_group": "F-43m", "property": "a dopant's or impurity's charge states, levels and formation energy", "of": {"defect": "Fe on Al's site"}, "series": ["Guests on Al's site in AlSb (F-43m)", "Fe on Al's site in different crystals"], "results": {"r²SCAN+rVV10": {"method": {"name": "r²SCAN+rVV10 supercell at one k-point, searched from several starting structures in PBEsol, corrected for its size, and set against HSE06's band edges, with the energies of the states that are stable or nearly so from a larger supercell of 128 atoms at four k-points", "program": "VASP 6.6.1 for the supercells and the alignment of the band edges, and our DFT code for the host's permittivities, gap in HSE06 and competing phases, with our own scripts for the search, the relaxations and the size correction", "known_error": "As it's run here, against 45 measured levels of 3d metals on a site (19 in Si or Ge), this method was 0.21 eV off on average, or 17% of the gap (101% at worst), and mostly too high, where guessing mid-gap is 24% off. Any that it didn't find in the gap (8) count as at its edge. That missed our pass mark, since it often mistook the change from one guest to another. As it's run here, 30 levels of 3d metals were 0.19 eV from measured ones on average, or 22% of their mean depth, and mostly too high. Any that it didn't find in the gap (1) count as at its edge. The tests of the method as it's run here weren't blind: the calculation, and our rules for which values count, were refined after results on those cases had been seen, though nothing was fitted to them. With earlier builds and no larger supercell, a blind test passed our mark on 28 levels of Ti to Cu, nearly all in tetrahedral semiconductors, whose depths were 0.18 eV from measured ones on average (21% of the mean depth), though both in gaps of over 3.5 eV were 0.8 eV too high. Formation energies were checked only for 8 interstitial 3d metals in Si, and were 0.43 eV (16%) from measured ones on average, and mostly too low.", "formation_energies": "They are VASP's, all raised by 0.03 eV, which is our DFT code's difference from it on single points at a charge of −1, each with its own elements. That is because VASP's PAW files here are lighter."}, "values": {"host_band_gap_in_HSE06_eV": 1.76, "stable_charges": [0, -1, -2], "transition_levels": [{"charges": "0/-1", "above_valence_band_eV": 0.77, "below_conduction_band_eV": 0.98}, {"charges": "-1/-2", "above_valence_band_eV": 1.68, "below_conduction_band_eV": 0.08}], "formation_energy_with_fermi_level_at_valence_band_top_eV": {"+1": 1.54, "0": 1.49, "-1": 2.26, "-2": 3.93}, "formation_energy_with_fermi_level_in_mid_gap_eV": 1.38, "growth_for_these_energies": {"favours_the_defect": "most", "chemical_potentials_from_elements_at_0_K_eV": {"Fe": -0.1, "Al": -0.48}, "in_equilibrium_with": ["elemental Sb", "solid Fe₂Al from Alexandria"]}, "unpaired_electrons": {"0": 5, "-1": 4, "-2": 3}, "capture_of_a_carrier": {"check_of_the_relaxation_energy": {"method": "r²SCAN+rVV10 in VASP, on its own structures, corrected for each cell's size", "in_the_first_supercell_at_one_k_point_eV": 0.1, "in_128_atoms_with_four_k_points_eV": 0.09}, "charge_before": 0, "captures": "electron", "zero_phonon_line_eV": 0.98, "relaxation_energy_eV": 0.1, "mean_phonon_energy_meV": null, "huang_rhys_factor": null, "classical_barrier_to_nonradiative_capture_eV": null, "emission_peak_if_radiative_eV": 0.88, "emission_width_at_300_K_eV": 0.17}}, "bader_charges": {"method": "Bader's partition of r²SCAN+rVV10's density in our DFT code, on VASP's structures and spins, in units of e. They are usually much smaller than formal charges.", "by_the_cell's_charge": {"0": {"guest": 0.6, "atom_that_it_replaces": 1.84, "nearest_neighbours": [{"element": "Sb", "count": 4, "mean_charge": -1.52, "in_the_perfect_crystal": -1.84}]}, "−1": {"guest": 0.53, "atom_that_it_replaces": 1.84, "nearest_neighbours": [{"element": "Sb", "count": 4, "mean_charge": -1.62, "in_the_perfect_crystal": -1.84}]}, "−2": {"guest": 0.31, "atom_that_it_replaces": 1.84, "nearest_neighbours": [{"element": "Sb", "count": 4, "mean_charge": -1.64, "in_the_perfect_crystal": -1.84}]}}}, "second_code": {"method": "Our DFT code repeated the stable states in r²SCAN+rVV10 as single points on VASP's structures and spins, with its own PAW files and its own energies of the elements. It then searched each for a lower electronic state, with the spin free and the atoms held. The structures, the band edges, any change in a larger supercell and any hydrogen-like estimate are taken from the first calculation, so those aren't checked.", "levels_above_valence_band": {"(0/−1)": {"VASP_eV": 0.77, "dft_eV": 0.76, "difference_as_percent_of_the_gap": -0.5}, "(−1/−2)": {"VASP_eV": 1.68, "dft_eV": 1.7, "difference_as_percent_of_the_gap": 1.5}}, "formation_energy_from_the_elements_in_mid_gap": {"VASP_eV": 1.73, "dft_eV": 1.76, "difference_as_percent": 1.9}, "search_by_charge": {"0": "It found no state more than 0.05 eV lower.", "−1": "It found no state more than 0.05 eV lower.", "−2": "It found no state more than 0.05 eV lower."}}}, "HSE06": {"method": {"name": "HSE06 supercell at one k-point, with the atoms relaxed from where r²SCAN+rVV10 left them after a search in PBEsol, and corrected for its size, with r²SCAN+rVV10's changes of energy in a larger supercell of 128 atoms at four k-points", "program": "Our DFT code, after the semilocal runs in VASP 6.6.1, with our own scripts for the search, the relaxations and the size correction", "known_error": "As it's run here, against 45 measured levels of 3d metals on a site (19 in Si or Ge), this method was 0.18 eV off on average, or 16% of the gap (101% at worst), where guessing mid-gap is 24% off. Any that it didn't find in the gap (7) count as at its edge. That missed our pass mark, since it often mistook the change from one guest to another. As it's run here, 30 levels of 3d metals were 0.18 eV from measured ones on average, or 21% of their mean depth. Any that it didn't find in the gap (5) count as at its edge. The tests of the method as it's run here weren't blind: the calculation, and our rules for which values count, were refined after results on those cases had been seen, though nothing was fitted to them."}, "values": {"host_band_gap_eV": 1.76, "stable_charges": [0, -1], "transition_levels": [{"charges": "0/-1", "above_valence_band_eV": 0.32, "below_conduction_band_eV": 1.44}], "capture_of_a_carrier": {"check_of_the_relaxation_energy": {"method": "r²SCAN+rVV10 in VASP, on its own structures, corrected for each cell's size", "in_the_first_supercell_at_one_k_point_eV": 0.1, "in_128_atoms_with_four_k_points_eV": 0.09}, "charge_before": 0, "captures": "electron", "zero_phonon_line_eV": 1.44, "relaxation_energy_eV": 0.09, "mean_phonon_energy_meV": null, "huang_rhys_factor": null, "classical_barrier_to_nonradiative_capture_eV": null, "emission_peak_if_radiative_eV": 1.35, "emission_width_at_300_K_eV": 0.16}}}, "DD-RSH-CAM": {"method": {"name": "DD-RSH-CAM supercell at one k-point, with the atoms relaxed from where r²SCAN+rVV10 left them after a search in PBEsol, and corrected for its size, with r²SCAN+rVV10's changes of energy in a larger supercell of 128 atoms at four k-points", "program": "Our DFT code, after the semilocal runs in VASP 6.6.1, with our own scripts for the search, the relaxations and the size correction", "known_error": "As it's run here, against 42 measured levels of 3d metals on a site (19 in Si or Ge), this method was 0.23 eV off on average, or 19% of the gap (89% at worst), where guessing mid-gap is 24% off. Any that it didn't find in the gap (7) count as at its edge. That missed our pass mark, since it often mistook the change from one guest to another. It gave no value for 3 more. As it's run here, 27 levels of 3d metals were 0.44 eV from measured ones on average, or 51% of their mean depth. We count that as a miss. Any that it didn't find in the gap (7) count as at its edge. It gave no value for 3 more, which may be the harder ones. The tests of the method as it's run here weren't blind: the calculation, and our rules for which values count, were refined after results on those cases had been seen, though nothing was fitted to them."}, "values": {"host_band_gap_eV": 1.79, "stable_charges": [0, -1], "transition_levels": [{"charges": "0/-1", "above_valence_band_eV": 0.26, "below_conduction_band_eV": 1.53}], "capture_of_a_carrier": {"check_of_the_relaxation_energy": {"method": "r²SCAN+rVV10 in VASP, on its own structures, corrected for each cell's size", "in_the_first_supercell_at_one_k_point_eV": 0.1, "in_128_atoms_with_four_k_points_eV": 0.09}, "charge_before": 0, "captures": "electron", "zero_phonon_line_eV": 1.53, "relaxation_energy_eV": 0.11, "mean_phonon_energy_meV": 34, "huang_rhys_factor": 3.2, "classical_barrier_to_nonradiative_capture_eV": 4.66, "emission_peak_if_radiative_eV": 1.42, "emission_width_at_300_K_eV": 0.19}}}}, "agreement": "The functionals r²SCAN+rVV10, HSE06 and DD-RSH-CAM agree that this defect can turn negative (an acceptor level), but not on its charges: in r²SCAN+rVV10 it is stable at a charge of 0, −1 and −2; in HSE06 and DD-RSH-CAM at 0 and −1. A level counts here however deep it is, and needn't dope the crystal. The one level that can be compared is (0/−1): r²SCAN+rVV10, HSE06 and DD-RSH-CAM put it 44%, 18% and 15% of the way up their gaps, and differ by 29% of the gap. These results aren't independent: the hybrids start from r²SCAN+rVV10's structures and spins, or from each other's, and try no other charge, and r²SCAN+rVV10 takes HSE06's band edges.", "formation_energy_from_the_elements_in_mid_gap": {"about": "The guest comes from its element at 0 K, and any atom that it replaces returns to its own, so no compound limits their chemical potentials. The Fermi level is in the middle of HSE06's gap, and each method has its own lowest charge there. The elements have r²SCAN's structures and magnetic orders in each method, but for weak moments and moves worth under 0.05 eV, and any change that r²SCAN found in a larger supercell is added in each. Unless it's noted otherwise, the r²SCAN and rev-vdW-DF2 values are VASP's, shifted by our DFT code's difference from it on single points in r²SCAN. The HSE06 value comes from the same code and supercells as its levels, with no dispersion forces. The rev-vdW-DF2 value comes from single points in VASP on r²SCAN's structures and spins, at each charge within 0.5 eV of the lowest in r²SCAN. HSE06's and rev-vdW-DF2's formation energies haven't been checked against measurements. HSE06's value rests on elemental Fe, and a hybrid is poorly suited to a magnetic metal.", "r²SCAN+rVV10": {"program": "VASP, shifted towards our DFT code", "charge": -1, "energy_eV": 1.76}, "HSE06": {"program": "our DFT code", "charge": -1, "energy_eV": 0.95, "by_charge_with_fermi_level_at_valence_band_top_eV": {"0": 1.52, "−1": 1.83}}, "rev-vdW-DF2": {"program": "VASP, shifted towards our DFT code", "charge": -1, "energy_eV": 1.95}, "agreement": {"on_the_sign": "they agree", "spread_eV": 1.0, "spread_as_percent_of_the_mean_size": 64}}, "explaining_quantities": {"about": "These are for the first supercell, and the charges that came out stable, except those whose energy is only an estimate. Each functional relaxes from the last one's structure, and stops once it's predicted to gain under 8 meV more (16 in r²SCAN, after its first step), so distances may be a few hundredths of an Å off its own minimum, or still the last one's. One k-point can split bonds that should be equal, by as much as 6% for a soft centre in a narrow gap, and so a splitting of that size doesn't show a real distortion. A guest's move off its site may be false too. Orbitals are Kohn–Sham ones at the supercell's one k-point, which misses the band edges, and count from that functional's own valence-band top with no correction for the cell's charge, so they aren't transition levels. The nearest atoms needn't all be bonded.", "host_band_edges_on_r²SCAN+rVV10's_structure_with_the_mean_potentials_aligned": {"r²SCAN+rVV10": {"valence_band_top_eV": 0.0, "conduction_band_bottom_eV": 1.42}, "HSE06": {"valence_band_top_eV": -0.26, "conduction_band_bottom_eV": 1.49}}, "host_static_permittivity_in_r²SCAN_principal_values": [11.5, 11.5, 11.5], "r²SCAN+rVV10": {"moments_and_shares": "within VASP's atomic spheres", "nearest_atoms_of_the_replaced_atom_Å": {"Sb": [2.67, 2.67, 2.67, 2.67]}, "by_charge": {"0": {"nearest_atoms_Å": {"Sb": [2.62, 2.62, 2.63, 2.63]}, "guest_off_its_site_Å": 0.06, "largest_move_of_a_host_atom_Å": 0.09, "the_cell's_moment_μB": 5, "moment_on_the_guest_μB": 3.53, "highest_filled_orbital": {"eV": 0.04, "percent_on_the_guest": 8}, "lowest_empty_orbital": {"eV": 0.62, "percent_on_the_guest": 82}}, "-1": {"nearest_atoms_Å": {"Sb": [2.61, 2.61, 2.61, 2.61]}, "guest_off_its_site_Å": 0.06, "largest_move_of_a_host_atom_Å": 0.09, "the_cell's_moment_μB": 4, "moment_on_the_guest_μB": 3.27, "highest_filled_orbital": {"eV": 0.3, "percent_on_the_guest": 91}, "lowest_empty_orbital": {"eV": 1.18, "percent_on_the_guest": 91}}, "-2": {"nearest_atoms_Å": {"Sb": [2.55, 2.55, 2.57, 2.57]}, "guest_off_its_site_Å": 0.02, "largest_move_of_a_host_atom_Å": 0.11, "the_cell's_moment_μB": 3, "moment_on_the_guest_μB": 2.74, "highest_filled_orbital": {"eV": 1.07, "percent_on_the_guest": 91}, "lowest_empty_orbital": {"eV": 1.81, "percent_on_the_guest": 13}}}}, "HSE06": {"moments_and_shares": "Hirshfeld's and Voronoi's, in our DFT code", "nearest_atoms_of_the_replaced_atom_Å": {"Sb": [2.67, 2.67, 2.67, 2.67]}, "by_charge": {"0": {"nearest_atoms_Å": {"Sb": [2.64, 2.64, 2.66, 2.66]}, "guest_off_its_site_Å": 0.04, "largest_move_of_a_host_atom_Å": 0.05, "the_cell's_moment_μB": 5, "moment_on_the_guest_μB": 3.83, "highest_filled_orbital": {"eV": -0.06, "percent_on_the_guest": 3}, "lowest_empty_orbital": {"eV": 0.93, "percent_on_the_guest": 40}}, "-1": {"nearest_atoms_Å": {"Sb": [2.65, 2.65, 2.66, 2.66]}, "guest_off_its_site_Å": 0.05, "largest_move_of_a_host_atom_Å": 0.05, "the_cell's_moment_μB": 4, "moment_on_the_guest_μB": 3.59, "highest_filled_orbital": {"eV": 0.06, "percent_on_the_guest": 6}, "lowest_empty_orbital": {"eV": 2.05, "percent_on_the_guest": 20}}}}, "DD-RSH-CAM": {"moments_and_shares": "Hirshfeld's and Voronoi's, in our DFT code", "nearest_atoms_of_the_replaced_atom_Å": {"Sb": [2.67, 2.67, 2.67, 2.67]}, "by_charge": {"0": {"nearest_atoms_Å": {"Sb": [2.69, 2.69, 2.72, 2.72]}, "guest_off_its_site_Å": 0.05, "largest_move_of_a_host_atom_Å": 0.08, "the_cell's_moment_μB": 5, "moment_on_the_guest_μB": 4.02, "highest_filled_orbital": {"eV": -0.06, "percent_on_the_guest": 3}, "lowest_empty_orbital": {"eV": 0.67, "percent_on_the_guest": 19}}, "-1": {"nearest_atoms_Å": {"Sb": [2.69, 2.69, 2.7, 2.7]}, "guest_off_its_site_Å": 0.04, "largest_move_of_a_host_atom_Å": 0.05, "the_cell's_moment_μB": 4, "moment_on_the_guest_μB": 3.82, "highest_filled_orbital": {"eV": 0.02, "percent_on_the_guest": 4}, "lowest_empty_orbital": {"eV": 2.15, "percent_on_the_guest": 2}}}}}, "structure": {"host": {"relaxed_in": "r²SCAN+rVV10", "relaxed_by": "our DFT code", "cell": {"a": 6.158}, "sites": [["Al", "4a", 0, 0, 0], ["Sb", "4c", 0.25, 0.25, 0.25]], "starting_structure": "a measured one from the Crystallography Open Database"}, "defect_in_r²SCAN+rVV10": {"supercell_vectors_Å": [[9.237, 0.0, -9.237], [0.0, 9.237, -9.237], [9.237, 9.237, 0.0]], "the_16_nearest_atoms_from_the_guest_by_charge_Å": {"0": [["Sb", 1.49, 1.55, 1.49], ["Sb", -1.49, 1.56, -1.49], ["Sb", -1.54, -1.48, 1.54], ["Sb", 1.55, -1.48, -1.53], ["Al", -3.08, -3.03, 0.01], ["Al", 0.01, -3.03, -3.08], ["Al", 0.0, -3.03, 3.09], ["Al", 3.09, -3.03, 0.0], ["Al", -3.07, 0.08, -3.07], ["Al", 3.07, 0.07, 3.07], ["Al", -3.08, 0.07, 3.09], ["Al", 3.09, 0.07, -3.08], ["Al", 0.01, 3.12, -3.06], ["Al", -3.06, 3.12, 0.01], ["Al", 0.0, 3.12, 3.07], ["Al", 3.07, 3.12, 0.0]], "-1": [["Sb", -1.53, -1.46, 1.52], ["Sb", 1.55, -1.46, -1.51], ["Sb", -1.49, 1.55, -1.49], ["Sb", 1.5, 1.54, 1.49], ["Al", 0.03, -3.0, -3.06], ["Al", -0.02, -3.01, 3.07], ["Al", -3.07, -3.02, 0.03], ["Al", 3.09, -3.02, -0.02], ["Al", -3.05, 0.09, -3.05], ["Al", 3.06, 0.09, 3.06], ["Al", -3.07, 0.05, 3.08], ["Al", 3.08, 0.05, -3.07], ["Al", -0.01, 3.12, -3.05], ["Al", 0.03, 3.11, 3.06], ["Al", -3.05, 3.12, -0.02], ["Al", 3.06, 3.12, 0.03]], "-2": [["Sb", 1.48, -1.46, -1.48], ["Sb", -1.48, -1.46, 1.48], ["Sb", 1.47, 1.5, 1.47], ["Sb", -1.47, 1.5, -1.47], ["Al", -3.05, -3.04, 0.05], ["Al", -3.04, 0.07, -3.04], ["Al", 0.05, -3.04, -3.05], ["Al", 3.05, -3.04, -0.05], ["Al", 3.04, 0.06, 3.05], ["Al", -0.05, -3.04, 3.05], ["Al", 3.05, -0.03, -3.05], ["Al", -3.06, -0.03, 3.05], ["Al", 0.04, 3.06, 3.05], ["Al", 3.05, 3.06, 0.04], ["Al", -0.04, 3.06, -3.05], ["Al", -3.05, 3.07, -0.04]]}}}, "notes": {"on all the methods": ["Charges from +1 to −3 were calculated, in a supercell of 54 atoms whose images lie 13.1 Å apart. There, at one mean-value k-point, away from Γ, VASP relaxed 41 defect structures with PBEsol, and then, with r²SCAN+rVV10, the best at each charge that the defect held. A relaxation stops, often at its first step in the second functional, once it is predicted to gain under 4 meV more in the first or 8 meV in the second (16 after its first step), and that gain is counted. One that runs out of steps may have up to 50 meV left. The size correction (after Kumagai and Oba) uses a static permittivity of 11.5. Of the structures in PBEsol, 16 began from random distortions, at charges of +1, 0, −1 and −2. Where PBEsol left other forms near the best there, the lowest few were relaxed in r²SCAN+rVV10 too. That stage found no clearly lower state that is counted.", "Only the nearest neighbours are listed, so longer bonds may be left out.", "Every value leaves out spin–orbit coupling, which in r²SCAN+rVV10 narrows the host's gap by 0.21 eV (14%).", "The host was relaxed with its symmetry kept. On a coarser k-mesh that both codes took, VASP's gap with the supercell's PAW files differs from our DFT code's in HSE06 by +0.052 eV (+3.0%), and in DD-RSH-CAM by +0.204 eV (+11.4%). The conduction-band bottom is set by our DFT code's gap, so depths below it from VASP's cells would change by as much against VASP's own.", "DD-RSH-CAM's share of exact exchange comes from the electronic permittivity in r²SCAN, and wasn't made self-consistent. Fitted to the screening in the random-phase approximation on r²SCAN's bands, its inverse range is 1.14 Å⁻¹.", "The search can still miss a lower structure. In 91 settled defects of a random sample, twelve further random starting structures at each charge that they held lowered the least energy at some Fermi level by over 0.1 eV in 11, in r²SCAN's first supercell. The median of those falls was 0.4 eV (17% of the gap), and the largest 1.9 eV. Counting unstable charges too, 27 of 424 states fell by over 0.1 eV. This record's values include no such further random structures.", "To scale any error here, 0.1 eV is 5.7% of this crystal's gap in HSE06. The tests and other runs of ours that the methods' notes cite mostly used earlier builds of the programs."], "on r²SCAN+rVV10": ["Aligned by the mean electrostatic potential, HSE06's valence-band top lies 0.26 eV below r²SCAN+rVV10's, and its conduction-band bottom 0.07 eV above r²SCAN+rVV10's, whose gap is 1.42 eV with the supercell's settings. Unless it is said below, a deep level stays put while those edges move, so its depth changes by that edge's shift.", "With r²SCAN+rVV10, VASP also relaxed the states that are stable or nearly so in a larger supercell, of 128 atoms whose images lie 17.4 Å apart, and corrected them likewise. That changed their energies by +0.02 eV at +1, −0.01 eV at 0, −0.01 eV at −1 and −0.03 eV at −2. In that cell they and the perfect crystal were last relaxed with four k-points in place of one, which by itself changed their energies by up to 0.01 eV, except that a state with a trapped or a widely spread carrier kept one, and takes that change from a state without it. The results include those changes, while the structures and the relaxation that follows a capture are the first cell's. Any other charge takes the change of the nearest one that was repeated. Counting from the valence-band top, the first cell alone gave (0/−1) at 0.77 eV; (−1/−2) at 1.70 eV.", "No positive state was found to be stable in the gap (though the crossing (+1/0) lies only 0.05 eV inside the valence band).", "At a charge of −1, with four unpaired electrons and 95% of the atoms' spin on one Fe, it has 4 Sb at 2.61 Å, where Al had 4 Sb at 2.67 Å. At a charge of −2, with three unpaired electrons and 96% of the atoms' spin on one Fe, it has 4 Sb at 2.56 Å, where Al had 4 Sb at 2.67 Å. At a charge of 0, with five unpaired electrons and 87% of the atoms' spin on one Fe, it has 4 Sb at 2.62 Å, where Al had 4 Sb at 2.67 Å.", "At a charge of 0 the defect can capture an electron from the conduction-band bottom, which frees 0.98 eV. The atoms then move, by 1.0 amu^½ Å in mass-weighted distance, and give 0.10 eV to phonons, so the emission peaks at 0.88 eV. Of that relaxation, 0.02 eV is the correction for the cell's size, mostly for the ions' polarisation beyond it. The motion and its forces are only those within the cell. They relax too little within the cell for the phonons' energy to be told from noise, but by a classical estimate the band is 0.17 eV wide at half its height at 300 K. As it came, that energy is 34 meV, for a Huang–Rhys factor of 3.0, which is only for information. The two states' parabolas cross 1.9 eV up, which is the classical barrier to capture without light. Any error in HSE06's gap passes into these energies. This isn't the light of a transition within Fe's own d or f shells, which wasn't calculated. With so little relaxation the barrier can't be told from noise either. In our tests of an earlier version of this method in GaN, emission peaks were 0.15 to 0.9 eV too low, or 4 to 26% of its gap.", "Where Fe has a partly filled d or f shell, its levels are less sure, since r²SCAN misplaces such a shell. That near the conduction-band bottom, and at so high a charge, (−1/−2) may not lie in the gap at all, given the error of the correction for the cell's size.", "With the Fermi level at the valence-band top, the formation energy is 6.69 eV at a charge of −3. By these runs that charge is never stable, and in a larger cell the defect may not keep it.", "At a charge of +1, where it isn't stable, the last carriers may be the band's own, which only so small a cell holds near the defect.", "The chemical potentials rest on energies at 0 K in r²SCAN+rVV10, by our DFT code, of the elements, the host and any competing phases, each relaxed within its symmetry and searched for lower magnetic states in small cells. Those phases were picked from lists of known and predicted crystals by earlier calculations and learned potentials' estimates, so one may have been missed. Unmeasured cells that seem to be only the host with a little of the guest weren't counted.", "The potentials depend on a compound of which our lists have no measured structure. If it isn't really so stable, the defect would usually cost less."], "on HSE06": ["Our DFT code then relaxed the perfect cell and five of the defect's structures in HSE06, on the same lattice but without dispersion forces. The perfect cell's atoms hardly moved. The valence-band top is the perfect cell's highest level, moved by HSE06's step from its k-point to the true top, and the gap of 1.8 eV is HSE06's by our DFT code.", "At each structure's end our DFT code searched for a lower electronic state, with the net spin free. The atoms were held in that search, so it can miss a state that is lower only once they have moved. For the states that count it found none more than 0.03 eV lower.", "With r²SCAN+rVV10, VASP also relaxed the states that are stable or nearly so in a larger supercell, of 128 atoms whose images lie 17.4 Å apart, and corrected them likewise. That changed their energies by +0.02 eV at +1, −0.01 eV at 0, −0.01 eV at −1 and −0.03 eV at −2. In that cell they and the perfect crystal were last relaxed with four k-points in place of one, which by itself changed their energies by up to 0.01 eV, except that a state with a trapped or a widely spread carrier kept one, and takes that change from a state without it. HSE06 wasn't run in that cell, and its energies at those charges are given the same changes. Any other charge takes the change of the nearest one that was repeated.", "As the Fermi level rises through the gap, the defect's charge goes from 0 to −1. (0/−1) lies 0.32 eV above the valence-band top and 1.44 eV below the conduction-band bottom. No positive state was found to be stable in the gap.", "Counting from the valence-band top, the study from r²SCAN+rVV10's energies, in the same gap, has (0/−1) at 0.77 eV; (−1/−2) at 1.68 eV.", "At a charge of −1, with four unpaired electrons and 90% of the atoms' spin on one Fe, it has 4 Sb at 2.65 Å, where Al had 4 Sb at 2.67 Å. At a charge of 0, with five unpaired electrons and 77% of the atoms' spin on one Fe, it has 4 Sb at 2.65 Å, where Al had 4 Sb at 2.67 Å.", "In HSE06 some of the charge is in a band at a charge of +1 and −3, so those are left out.", "The defect's own relaxation in HSE06 gained 0.02 eV at 0, 0.04 eV at −1 and 0.02 eV at −2.", "At a charge of 0 the defect can capture an electron from the conduction-band bottom, which frees 1.44 eV. The atoms then move, by 0.9 amu^½ Å in mass-weighted distance, and give 0.09 eV to phonons, so the emission peaks at 1.35 eV. Of that relaxation, 0.02 eV is the correction for the cell's size, mostly for the ions' polarisation beyond it. The motion and its forces are only those within the cell. They relax too little within the cell for the phonons' energy to be told from noise, but by a classical estimate the band is 0.16 eV wide at half its height at 300 K. As it came, that energy is 36 meV, for a Huang–Rhys factor of 2.5, which is only for information. The two states' parabolas cross 5.0 eV up, which is the classical barrier to capture without light. Any error in HSE06's gap passes into these energies. This isn't the light of a transition within Fe's own d or f shells, which wasn't calculated. With so little relaxation the barrier can't be told from noise either. This hybrid's light, as it's calculated here, wasn't checked against measurement.", "Where Fe has a partly filled d or f shell, its levels are less sure, since its starting structures and spins come from semilocal functionals, and a hybrid too can misplace such a shell."], "on DD-RSH-CAM": ["Our DFT code then relaxed the perfect cell and five of the defect's structures in DD-RSH-CAM, on the same lattice but without dispersion forces. The perfect cell's atoms hardly moved. The valence-band top is the perfect cell's highest level, moved by DD-RSH-CAM's step from its k-point to the true top, and the gap of 1.8 eV is DD-RSH-CAM's by our DFT code. DD-RSH-CAM's share of exact exchange falls from 100% at short range to 10% at long range, which is the inverse of the crystal's electronic permittivity, and is half way between at 0.4 Å.", "At each structure's end our DFT code searched for a lower electronic state, with the net spin free. The atoms were held in that search, so it can miss a state that is lower only once they have moved. At a charge of 0 it found a state 0.05 eV lower, with a net moment of 3.0 μB, which isn't counted, since a carrier is in a band or a wide orbital there, which gains too much by exchange with itself in so small a cell.", "With r²SCAN+rVV10, VASP also relaxed the states that are stable or nearly so in a larger supercell, of 128 atoms whose images lie 17.4 Å apart, and corrected them likewise. That changed their energies by +0.02 eV at +1, −0.01 eV at 0, −0.01 eV at −1 and −0.03 eV at −2. In that cell they and the perfect crystal were last relaxed with four k-points in place of one, which by itself changed their energies by up to 0.01 eV, except that a state with a trapped or a widely spread carrier kept one, and takes that change from a state without it. DD-RSH-CAM wasn't run in that cell, and its energies at those charges are given the same changes. Any other charge takes the change of the nearest one that was repeated.", "As the Fermi level rises through the gap, the defect's charge goes from 0 to −1. (0/−1) lies 0.26 eV above the valence-band top and 1.53 eV below the conduction-band bottom. No positive state was found to be stable in the gap.", "Counting from the valence-band top, the study from r²SCAN+rVV10's energies, in HSE06's gap of 1.8 eV, has (0/−1) at 0.77 eV; (−1/−2) at 1.68 eV. That puts (0/−1) 0.98 eV and (−1/−2) 0.08 eV below HSE06's conduction-band bottom.", "At a charge of −1, with four unpaired electrons and 96% of the atoms' spin on one Fe, it has 4 Sb at 2.69 Å, where Al had 4 Sb at 2.67 Å. At a charge of 0, with five unpaired electrons and 80% of the atoms' spin on one Fe, it has 4 Sb at 2.69 to 2.72 Å, where Al had 4 Sb at 2.67 Å.", "In DD-RSH-CAM some of the charge is in a band at a charge of +1, −2 and −3, so those are left out.", "The defect's own relaxation in DD-RSH-CAM gained 0.12 eV at 0 and 0.12 eV at −1.", "At a charge of 0 the defect can capture an electron from the conduction-band bottom, which frees 1.53 eV. The atoms then move, by 1.3 amu^½ Å in mass-weighted distance, and give 0.11 eV to phonons, so the emission peaks at 1.42 eV. Of that relaxation, 0.02 eV is the correction for the cell's size, mostly for the ions' polarisation beyond it. The motion and its forces are only those within the cell. By the forces that set off that motion, the phonons' mean energy is 34 meV, and so the Huang–Rhys factor is 3.2. That makes the band 0.14 eV wide at half its height in the cold, and 0.19 eV at 300 K. The two states' parabolas cross 4.7 eV up, which is the classical barrier to capture without light. Any error in DD-RSH-CAM's gap passes into these energies. Stiff modes rule the phonons' mean energy, so the Huang–Rhys factor is a lower bound. This isn't the light of a transition within Fe's own d or f shells, which wasn't calculated. This hybrid's light, as it's calculated here, wasn't checked against measurement.", "Where Fe has a partly filled d or f shell, its levels are less sure, since its starting structures and spins come from semilocal functionals, and a hybrid too can misplace such a shell.", "These further numbers aren't settled. A state at a charge of +1 isn't counted, since some of the charge is in a band. If it is counted, then by DD-RSH-CAM's own states, at +1, 0, −1, −2 and −3, (+1/0) lies 0.01 eV above the valence-band top. The energy of so spread a hole depends on the cell. At its one k-point, the perfect crystal's highest filled level lies 0.14 eV below the valence-band top, and the hole gains up to 0.16 eV by exchange with itself."]}, "run_times": ["HSE06 single point, with a search for lower states, in our DFT code, 2 runs (54 atoms): 16 to 27 s each on one H200.", "HSE06 relaxation, with a search for lower states, in our DFT code, 6 runs (54 atoms): 9 to 35 s each on one H200.", "HSE06 band edges of the host in our DFT code (2 atoms): 7 s on 16 vCPUs (AMD EPYC).", "DD-RSH-CAM single point, with a search for lower states, in our DFT code, 2 runs (54 atoms): 20 to 90 s each on one H200.", "DD-RSH-CAM relaxation, with a search for lower states, in our DFT code, 6 runs (54 atoms): 15 to 129 s each on one H200.", "DD-RSH-CAM band edges of the host in our DFT code (2 atoms): 8 s on 16 vCPUs (AMD EPYC).", "HSE06 single point of a reference in our DFT code, 2 runs (1 atoms): 7 to 43 s each on 8 vCPUs (AMD EPYC).", "r²SCAN+rVV10 single point, with a search for lower states, in our DFT code, 4 runs (54 atoms): 102 to 268 s each on 8 vCPUs (AMD EPYC, Intel Xeon).", "r²SCAN+rVV10 single point of a reference in our DFT code, 2 runs (1 atoms): 3 to 4 s each on 8 vCPUs (AMD EPYC)."]}